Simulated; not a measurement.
{"material": "amorphous Cu₅₃Ta₁₆Zr₁₆B₁₅", "family": "amorphous metals", "design": {"base": "Cu", "second": "Zr", "second_percent": 16, "third": "Ta", "third_percent": 16, "fourth": "B", "fourth_percent": 15}, "nominal_atomic_percent": {"B": 15.0, "Cu": 53.0, "Ta": 16.0, "Zr": 16.0}, "method": "The learned potential PET-MAD-S 1.6 cooled 6 melts of about 100 atoms (starting temperature 4200 to 4500 K) at 120 K/ps, with its pressure corrected to DFT's, to 45% of their starting temperature, and then to 300 K in a few ps. r²SCAN then relaxed each glass's atoms and volume at 0 K. So fast a quench leaves more disorder than a real glass has, and the composition may really crystallise or unmix. VASP then calculated the cells in r²SCAN at one k-point, without spin. A cell counts as relaxed if no force is over 0.15 eV/Å. For the moduli, our DFT code relaxed the atoms of each cell further, to a tolerance of 0.01 eV/Å, in r²SCAN at one k-point, at VASP's volume and with spin treated as in VASP. In the cells that gave moduli, no atom moved by more than 0.07 Å. Our DFT code then relaxed the atoms again under each of six strains, at ±1%. A cell gives no moduli if an atom then moves by over 0.15 Å. The cells that stay elastic may be stiffer than the others. A standard error from two or three cells can be far too small. One k-point is coarse for a metal, so a finer mesh could move the moduli either way. The moduli are Voigt's averages, an upper bound. Neighbours are counted within the mean of their solid-angle shells (but within 0.4 Å of the sum of their covalent radii for a pair of B or P with B, Si, P or Ge), and their means are over the atoms. The mean bond length averages each kind of bond's median. In the list of neighbours alone, the pairs of Ta and Zr with any metal are instead counted up to the first minimum in each pair's radial distribution function, pooled over our metallic glasses: 3.60 Å for Cu–Ta, 3.82 Å for Cu–Zr, 3.94 Å for Ta–Ta, 4.04 Å for Ta–Zr and 4.18 Å for Zr–Zr. Those minima are broad, and cutoffs that were 0.1 Å shorter would lower the count around Ta by 2% and Zr by 2%. The longest of those pairs needn't touch. The solid-angle shells leave out a large atom's furthest neighbours, so the mean coordination number is under this list's average of 12.8, and the mean bond length is shorter than it would be over this list's pairs. Counts up to those minima weren't in the check against measurements. The formation energy is from the elements' crystals and molecules, whose runs had their own cutoff and k-meshes, with no correction.", "check_against_measurements": {"summary": "Against measurements on amorphous metals, this method's mean error, and its root-mean-square error in a change, were: density 3% high and 9% (31 cases); Young's modulus 9% low and 17% (58 cases, and 2 with no value). Over amorphous materials of all sorts, they were 1% high and 2% for 50 bond lengths, and 1% high and 13% for 53 coordination numbers. No formation energy or thermal conductivity was compared. Magnetisations were compared almost only for alloys rich in Fe, Co and Ni. The spins start parallel, so a dilute alloy can keep a moment here and really be no ferromagnet, as Co₄₅Y₅₅ did, with 0.12 T. Moduli for which DFT relaxed the atoms under strain, as here, weren't compared with measurements. In those that were, a learned potential proposed how the atoms shift, which relaxes them less fully, and so gives stiffer values. So this record's method is probably further below measured moduli, on average, than that comparison shows.", "properties": {"density": {"bar": "missed, with an error in a change of 9%, against a bar of 5.5% and 80% for predicting no change", "least_change_taken_as_resolved": "10%"}, "Young's modulus": {"bar": "unchecked", "least_change_taken_as_resolved": "22%"}}}, "density_g_per_cm3": {"mean": 9.545, "standard_error": 0.021, "cells": 6}, "youngs_modulus_gpa": {"mean": 105.025, "standard_error": 5.452, "cells": 3}, "mean_coordination": {"mean": 11.657, "standard_error": 0.079, "cells": 6}, "mean_bond_length_angstrom": {"mean": 2.67, "standard_error": 0.005, "cells": 6}, "formation_energy_ev_per_atom": {"mean": -0.028, "standard_error": 0.005, "cells": 6}, "reuss_lower_bound_on_youngs_modulus_gpa": 84.502, "neighbours": {"B": {"B": {"number": 0.489, "median_distance_angstrom": 1.745}, "Cu": {"number": 3.167, "median_distance_angstrom": 2.187}, "Ta": {"number": 2.378, "median_distance_angstrom": 2.37}, "Zr": {"number": 2.389, "median_distance_angstrom": 2.548}}, "Cu": {"B": {"number": 0.896, "median_distance_angstrom": 2.187}, "Cu": {"number": 6.182, "median_distance_angstrom": 2.538}, "Ta": {"number": 2.028, "median_distance_angstrom": 2.774}, "Zr": {"number": 2.78, "median_distance_angstrom": 2.901}}, "Ta": {"B": {"number": 2.229, "median_distance_angstrom": 2.37}, "Cu": {"number": 6.719, "median_distance_angstrom": 2.774}, "Ta": {"number": 3.354, "median_distance_angstrom": 3.032}, "Zr": {"number": 3.198, "median_distance_angstrom": 3.22}}, "Zr": {"B": {"number": 2.24, "median_distance_angstrom": 2.548}, "Cu": {"number": 9.208, "median_distance_angstrom": 2.901}, "Ta": {"number": 3.198, "median_distance_angstrom": 3.22}, "Zr": {"number": 2.896, "median_distance_angstrom": 3.414}}}, "notes_on_the_results": {"remarks": ["Cell 1 gave no elastic constants. An atom moved by over 0.15 Å under a strain of 1%, which doesn't count as elastic.", "Cell 2 gave no elastic constants. An atom moved by over 0.15 Å under a strain of 1%, which doesn't count as elastic.", "Cell 5 gave no elastic constants. An atom moved by over 0.15 Å under a strain of 1%, which doesn't count as elastic."]}, "run_times": ["tight r²SCAN relaxation in our DFT code, 6 runs (100 atoms): 33 to 125 s each on 16 vCPUs (AMD EPYC).", "r²SCAN relaxations in our DFT code at a strain of each sign, 30 runs (100 atoms): 61 to 158 s each on 16 vCPUs (AMD EPYC, Intel Xeon)."]}